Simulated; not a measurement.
{"formula": "CaLa5Sb6", "space_group": "C2/m", "property": "Bader charges", "method": {"name": "r²SCAN+rVV10, with Bader's analysis of the density", "program": "our DFT code", "known_error": "In our tests on over 100 crystals, our DFT code's and VASP's mean charges of an element differed by 0.01 e in the median, and by about 0.3 e at most, in perchlorates, where our DFT code's match a calculation with all the electrons."}, "notes": ["A Bader charge is not an oxidation state: in a salt it's usually smaller, and in an alloy it also counts how the atoms share the space.", "Our own script averages the atoms' charges, and gives any maximum of the density on a bond between two like atoms of a non-metal or metalloid to those atoms.", "Electrons between the atoms, as in an electride, count as an atom's unless the density has a maximum there.", "The values leave out spin–orbit coupling."], "values": {"mean_charges_e": {"Ca": 1.43, "La": 1.59, "Sb": -1.57}, "mean_basin_volumes_Å3": {"Ca": 15.6, "La": 24.4, "Sb": 46.1}}, "structure": {"cell": {"a": 7.978, "b": 13.806, "c": 7.98, "beta": 109.52}, "sites": [["Ca", "2a", 0, 0, 0], ["La", "2d", 0, 0.5, 0.5], ["La", "4g", 0, 0.3332, 0], ["La", "4h", 0, 0.1665, 0.5], ["Sb", "4i", 0.2504, 0, 0.7498], ["Sb", "8j", 0.25, 0.3331, 0.7507]], "relaxed_in": "r²SCAN+rVV10", "starting_structure": "a calculated one from the Alexandria database"}, "ground_state": {"method": "r²SCAN+rVV10", "program": "our DFT code", "energy_above_hull_meV_per_atom": 41, "magnetic_order": "none"}, "run_times": {"this_property": ["Our DFT code, r²SCAN+rVV10 single point with Bader charges (12 atoms, 240 k-points): 23 s on 16 vCPUs (AMD EPYC)."]}}